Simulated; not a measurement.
{"title": "Selective deposition: Hf(MeCp)₂Me(OMe) [methoxo(methyl)bis(methylcyclopentadienyl)hafnium] on a layer of the inhibitor AcOH [acetic acid] on amorphous Si₃N₄ with 4.3 NH₂ and 4.3 NH per nm²", "layer": {"each_molecule_binds_by": "AcOH + NH₂* → C₂H₃O₂* + NH₃", "molecules_in_the_full_cell": 5, "molecules_per_nm2": 4.3, "note": "The layer is taken as given here, whether or not it would form and last at a process's temperature."}, "notation": "A star marks what is bound to the surface, and an inhibitor's group is written as its formula in square brackets.", "series": [{"series": "Selective deposition: Hf(MeCp)₂Me(OMe) [methoxo(methyl)bis(methylcyclopentadienyl)hafnium] on a layer of AcOH [acetic acid] on each surface", "what_changes": "the surface"}, {"series": "Selective deposition: each precursor on a layer of AcOH [acetic acid] on amorphous Si₃N₄ with 4.3 NH₂ and 4.3 NH per nm²", "what_changes": "the precursor"}, {"series": "Selective deposition: Hf(MeCp)₂Me(OMe) [methoxo(methyl)bis(methylcyclopentadienyl)hafnium] on a layer of each inhibitor on amorphous Si₃N₄ with 4.3 NH₂ and 4.3 NH per nm²", "what_changes": "the inhibitor"}], "method": {"slab": "The slab was cut from a glass that learned NEP potentials quenched from the melt, and that r²SCAN+rVV10 relaxed to zero stress. Its lower part is held, and the cut bonds there are capped with H. The learned PET-MAD-S 1.6 annealed both the glass and the slab's top, and r²SCAN+rVV10 then chose among several forms. Learned potentials proposed the layer's packing. For this record DFT relaxed all but the 39 held atoms of the slab's 125 (Si₃₁C₁₀H₃₃N₄₁O₁₀), in a periodic cell of 10.73 by 10.87 Å at 87° (1.16 nm²) that is 27.5 Å high. Those atoms and that height are the full layer's.", "dft": "Plane-wave PAW DFT, with a cutoff of 540 eV (around which the plane waves fade out), the Γ point alone, Gaussian smearing of 0.01 eV and a dipole correction. Each gas is one molecule in a box, at the same cutoff. Structures were converged on r²SCAN+rVV10's own forces, to 0.05 eV/Å, or at worst 0.1, unless a doubt says otherwise, by our optimiser, in which a learned potential only chooses the next point. Each energy is then a single point with a search for lower electronic states, magnetic ones included. The values in HSE06-D3(BJ), optB88-vdW, rev-vdW-DF2 and ωB97M-V are such single points on r²SCAN+rVV10's structures, and not those methods' own minima or saddles.", "search": "The structures were proposed by the potential PET-MAD (PET-MAD-S 1.6, learned from r²SCAN without spin), with D3(BJ) added. For binding, the whole precursor was dropped on the layer from up to 32 starts, and the lowest were briefly annealed with the layer. A reaction's own start counts as bound too, unless the potential's way in to it has a hump that would hinder it. A lower start behind such a hump is noted, or listed as a reaction if it binds by over 1.8 eV. Each search's energies count from the lowest, in DFT, of a few forms of the layer alone, among them any lower one that it had itself made. These reactions were searched, unless a note says otherwise: the sort that is fastest on the clean face and up to two others, at the roomiest places that the layer leaves, and the likeliest of a few sorts of attack on the inhibitor. For each, the precursor was lowered into the layer from up to 32 starts, held with its bonds half made, and annealed. The lowest structures were climbed to saddles, or scanned along those bonds. Where the top was low, the precursor was also drawn back out by stages, to look for a higher point on its way in. DFT then converged the best path's top and its products, but didn't follow the path between them. A saddle has a negative curvature in DFT along the reacting bonds, and may have soft unstable motions besides. Where none was reached, the top is a structure that springs held, without the springs' energy, which can lie above or below the true saddle. Where the way in has a top too, the values are for the one whose free energy at 500 K is estimated to be higher, and each rate takes whichever is higher by its own method and temperature. A second learned potential also annealed some of the best structures, and its structure is used where DFT found that clearly lower. A lower pose or path, or another reaction altogether, may exist.", "states": "All of these are r²SCAN+rVV10's, unless a key names another method. An atom's number is its place in the cell, and a bonded neighbour is any atom within about 1.3 times the sum of the covalent radii, which at a saddle can be a mere contact. Energies count from the surface before the step, with any arriving gas far away. A slab's gap and edges are those of the whole thin slab at its k-points, surface states and underside included, so they aren't the material's own. The dipole is the whole cell's, and is positive where its positive end is on top. The room above a site is the mean distance to the inhibitors' nearest heavy atom from points 1.5, 3 and 4.5 Å above it, each counted up to 6 Å. Positions are those of the precursor and the atoms that hold it, with the vacuum along +z.", "rates": "Rates are by transition-state theory, from each named method's energies on r²SCAN+rVV10's structures, with a value for each temperature. The spread is the range of the methods' logarithms. rev-vdW-DF2 and optB88-vdW are close kin, so their agreement shows little. Gases are ideal, with their translation, rigid rotation, symmetry number and spin. Estimated vibrations come from a rule of ours, which turns a gas's rigid motions into soft vibrations and is fitted to calculated ones, so their prefactors are only typical ones. On 919 calculated states, most of them outside that fit, it misses the free energy's thermal part by 12% on average (about 13-fold in a rate at 280 °C), and by far more with bulky ligands, so it's shifted to match a like calculated state where there is one. For a bulky precursor that is bonded or reacting on an insulator's layer, that shift instead comes from fits of ours to how tightly its structure is held, made on about 4,000 calculated states. With each face left out in turn, they miss those states' thermal part by 5% on average (about threefold in a rate at 250 °C). They're less sure in the most crowded states, and at a top that is no saddle. Every site is taken to cover 0.2 nm², to match the calculated one, to ignore its neighbours and to trap each molecule that strikes it while it's empty. Desorption follows from that by detailed balance. “At once” marks a constant over kT/h, about 10¹³ s⁻¹, where this theory fails and no spread is given. A reaction's rate is how fast an unreacted site is converted for good, if that were its only reaction. A product can fall back until its by-product leaves, or until a further step uses it up, which is assumed to take a second. Only the time that a site spends unreacted is counted, so a rate can exceed that step's. The rate includes the wait for a molecule, so it can't exceed the collisions, and methods that all reach that limit may still differ on the barrier. Tunnelling, other conformers and a weakly bound molecule's free gliding are left out, so the spread isn't the whole error. These are single steps on an ideal face, and not rates of growth."}, "known_errors": ["This method's transition states missed our check against measurements: r²SCAN+rVV10 put 18 of 19, mostly of small molecules on silicon and metals, lower against the gas than experiments do, and was off by 0.38 eV on average (76% of their mean size, or 3.7 decades in a rate at 250 °C), and rev-vdW-DF2 by 0.30 eV (59%). A second check judged r²SCAN+rVV10's mean errors by pass marks that we fixed beforehand. Its measurements are mostly of small molecules, and its desorptions mostly of weakly bound ones, near 200 K. The 55 free-energy barriers to desorption from metals were 22% off, mostly too high, which passes, but is no better than guessing one value for all (rev-vdW-DF2 was 30% off, mostly too low, and misses). Without Au and Ag r²SCAN+rVV10's error is 32%, which would miss. The 31 on bare oxides and graphite were 18% off, which passes (rev-vdW-DF2 was 29% off, and misses). The 20 prefactors of desorption were 1.5 decades off, mostly too high, which only just passes, but is no better than guessing one value for all. The 16 free-energy barriers to a first reaction on metals were 26% off, mostly too low, which misses (rev-vdW-DF2 was 26% off, mostly too low, and misses). The 14 free-energy barriers to a layer's decomposition on metals were 51% off, mostly too high, which misses, and is no better than guessing one value for all (rev-vdW-DF2 was 50% off, and misses). The worst was four times too high, in a perfect layer that left its fragments no free site, and 3 more layers gave no value. The 10 chances that a precursor reacts at a collision were 4.2 decades off, too high in 8, which misses, and is no better than guessing one value for all (rev-vdW-DF2 was 4.0 decades off, too high in 8, and misses). About half of those references are our estimates from the dose that saturates a face, whereas the calculation is for its best site. The 12 chances that H₂ or CH₄ reacts at a collision with a metal were 1.6 decades off, too high in 12, which passes (rev-vdW-DF2 was 1.0 decades off, too high in 10, and passes). The 43 full layers' densities were 27% off, which misses. On metals the outcome was right for 42 of 43 molecules that react on heating, and 18 of 27 that leave whole, which misses. Another 5 of its slowest cases hadn't ended. No rate was checked for a precursor of Mo, Ru or Hf, on a native oxide, or for any precursor on a layer.", "The layer is one packing in a small periodic cell, on an ideal slab, and a missing molecule repeats in every cell. A real layer has a range of gaps, and boundaries and dirt, and can spread aside to make room. A co-reactant can also change it, as by hydrolysing a silane's remaining ligands. So these numbers don't say whether a real film grows. No barrier in a layer has been checked against a measurement.", "Forty cases on layers were searched again, from another seed and with twice the effort. In r²SCAN+rVV10, 76 bound states moved by 0.06 eV on average (5% of the binding), and three were lower by 0.2 to 0.9 eV. 126 reactions' tops moved by 0.15 eV (13% of their mean distance from the gas's level): 12 were lower by 0.2 to 1.3 eV, and 14 higher by 0.2 to 1.0. So the fastest rate at 250 °C moved over a hundredfold on 17 of 75 faces. Both searches share their potentials and their rules for sites, and can miss the same path.", "Outside the rates, energies are electronic ones, extrapolated to no smearing, with no zero-point, thermal or entropy terms and no spin–orbit coupling. They hold for this slab and coverage, and the slab's size wasn't varied for this case.", "These are calculated steps on ideal slabs, and no forecast of whether or where a film grows, even where the methods agree. A rule that we built on such steps called 22 of 50 published cases of selective deposition rightly (44%), where always saying “no selectivity” gets 25.", "The Si₃N₄ slab isn't in its lowest form. The values here count from the slab as it was prepared, unless they say otherwise."], "doubts": ["This is one patch of 1.2 nm² of one glass, whose sites differ from each other and from other patches'. Its top has tetrahedra that share an edge, which may be unusually reactive."], "on_the_full_layer": {"the_layer_alone": {"room_above_the_roomiest_site_Å": 3.1, "gap_eV": {"r²SCAN+rVV10": 3.98, "HSE06-D3(BJ)": 4.91}, "band_edges_from_the_vacuum_eV": {"r²SCAN+rVV10": {"highest_filled": -5.24, "lowest_empty": -1.26}, "HSE06-D3(BJ)": {"highest_filled": -5.87, "lowest_empty": -0.96}}, "dipole_e_Å": 0.0}, "binding": {"value": {"quantity": "adsorption energy of the whole precursor, which is negative where it binds", "eV": {"r²SCAN+rVV10": -0.86, "HSE06-D3(BJ)": -0.87, "optB88-vdW": -1.11, "rev-vdW-DF2": -0.74, "ωB97M-V": -0.99}, "agreement": "The slab's 5 methods with dispersion agree on the sign, and span 0.37 eV, or 43% of r²SCAN+rVV10's value."}, "held_by": "no bond or hydrogen bond, going by distances", "shortest_distances_Å": {"its H to an inhibitor's O": 2.47}, "height_of_its_Hf_above_the_undisturbed_layer's_highest_heavy_atom_Å": 2.3, "bader_charge_of_the_bound_molecule_e": 0.02}, "reactions": [{"sort": "exchange of its OMe with the face's N–H", "equation": "N–H* + Hf(MeCp)₂Me(OMe) → N–Hf(MeCp)₂Me* + MeOH", "outcome": "DFT converged a saddle, which in the learned potential leads from the whole precursor to the products. On the way in between the inhibitors, the potential found no hump that lay above both its own top of the reaction and a level 1.1 eV under the gas.", "values": [{"quantity": "energy of the saddle, from the layer and the gas apart", "eV": {"r²SCAN+rVV10": 1.51, "HSE06-D3(BJ)": 1.63, "optB88-vdW": 1.32, "rev-vdW-DF2": 1.77, "ωB97M-V": 1.37}, "agreement": "The slab's 5 methods with dispersion agree on the sign, and span 0.45 eV, or 30% of r²SCAN+rVV10's value."}, {"quantity": "barrier, from the bound precursor to the saddle", "eV": {"r²SCAN+rVV10": 2.37, "HSE06-D3(BJ)": 2.5, "optB88-vdW": 2.43, "rev-vdW-DF2": 2.51, "ωB97M-V": 2.35}, "agreement": "The slab's 5 methods with dispersion span 0.16 eV, or 7% of r²SCAN+rVV10's value."}, {"quantity": "that top less the same reaction's on the clean face, each from its own reactants apart, in its own cell and at its own best site, which needn't be the same one", "eV": {"r²SCAN+rVV10": 1.59, "HSE06-D3(BJ)": 1.88, "optB88-vdW": 1.55, "rev-vdW-DF2": 1.7, "ωB97M-V": 1.54}, "agreement": "The slab's 5 methods with dispersion agree on the sign, and span 0.34 eV, or 21% of r²SCAN+rVV10's value."}, {"quantity": "reaction energy with all the products on the surface, from the layer and the gas apart", "eV": {"r²SCAN+rVV10": 1.12, "HSE06-D3(BJ)": 1.27, "optB88-vdW": 0.91, "rev-vdW-DF2": 1.41, "ωB97M-V": 0.92}, "agreement": "The slab's 5 methods with dispersion agree on the sign, and span 0.50 eV, or 45% of r²SCAN+rVV10's value."}, {"quantity": "reaction energy with its last product in the gas, from the layer and the gas apart", "eV": {"r²SCAN+rVV10": 1.98, "HSE06-D3(BJ)": 1.91, "optB88-vdW": 1.75, "rev-vdW-DF2": 2.12, "ωB97M-V": 1.79}, "agreement": "The slab's 5 methods with dispersion agree on the sign, and span 0.37 eV, or 19% of r²SCAN+rVV10's value."}], "states": [{"state": "the reaction's top", "energy_eV": 1.51, "lengths_Å": {"H90–O158": 1.12, "Hf126–N72": 2.55, "N72–H90": 1.47, "Hf126–O158": 2.1}, "height_of_its_Hf_above_the_undisturbed_layer's_highest_heavy_atom_Å": -0.3, "bonded_neighbours_Å": {"N72": "Si69 1.75, Si59 1.76, Hf126 2.55", "H90": "O158 1.12, Hf126 2.32", "Hf126": "O158 2.10, O94 2.12, C153 2.27, C132 2.48, C131 2.51, C127 2.52, C144 2.55, C130 2.57, C128 2.62, H90 2.32, N72 2.55", "O158": "H90 1.12, C157 1.43, Hf126 2.10"}, "bader_charges_e": {"N72": -2.17, "H90": 0.59, "Hf126": 2.41, "O158": -1.23}, "gap_eV": {"r²SCAN+rVV10": 2.25, "HSE06-D3(BJ)": 3.08}, "dipole_e_Å": -0.25}, {"state": "the products on the surface", "energy_eV": 1.12, "lengths_Å": {"H90–O158": 0.98, "Hf126–N72": 2.19, "N72–H90": 2.92, "Hf126–O158": 2.26}, "height_of_its_Hf_above_the_undisturbed_layer's_highest_heavy_atom_Å": -0.5, "bonded_neighbours_Å": {"N72": "Si69 1.72, Si59 1.74, Hf126 2.19", "H90": "O158 0.98", "Hf126": "O94 2.18, O158 2.26, N72 2.19, 8 C at 2.27 to 2.80", "O158": "H90 0.98, C157 1.44, Hf126 2.26"}, "bader_charges_e": {"N72": -2.19, "H90": 0.65, "Hf126": 2.43, "O158": -1.22}, "gap_eV": {"r²SCAN+rVV10": 2.33, "HSE06-D3(BJ)": 3.06}, "dipole_e_Å": -0.46}, {"state": "the surface without what leaves", "energy_eV": 1.98, "lengths_Å": {"Hf126–N72": 2.17}, "height_of_its_Hf_above_the_undisturbed_layer's_highest_heavy_atom_Å": -0.6, "bonded_neighbours_Å": {"N72": "Si69 1.72, Si59 1.75, Hf126 2.17", "Hf126": "O94 2.09, N72 2.17, 8 C at 2.26 to 2.70"}, "bader_charges_e": {"N72": -2.2, "Hf126": 2.38}, "gap_eV": {"r²SCAN+rVV10": 2.19, "HSE06-D3(BJ)": 2.94}, "dipole_e_Å": -0.48}], "positions_Å": {"the reaction's top": "Si59 -0.07 8.55 12.59; Si69 2.12 9.34 12.96; N72 0.89 8.77 14.06; H90 0.73 9.79 15.11; Hf126 1.47 8.02 16.42; C127 1.10 8.08 18.91; C128 2.21 8.95 18.76; C129 2.33 10.35 19.25; C130 3.28 8.17 18.25; C131 2.85 6.83 18.15; C132 1.51 6.77 18.56; H133 0.12 8.36 19.25; H134 2.98 10.37 20.12; H135 1.36 10.76 19.55; H136 2.76 11.02 18.50; H137 4.26 8.55 18.00; H138 3.44 6.00 17.78; H139 0.90 5.88 18.59; C140 -2.03 7.63 18.27; C141 -2.19 8.84 17.53; C142 -2.91 10.06 17.99; C143 -1.59 8.65 16.29; C144 -0.98 7.35 16.25; C145 -1.33 6.72 17.49; H146 -2.38 7.46 19.28; H147 -3.89 9.82 18.41; H148 -3.08 10.75 17.15; H149 -2.37 10.61 18.77; H150 -1.60 9.37 15.48; H151 -0.78 6.82 15.32; H152 -1.08 5.71 17.77; C153 3.49 8.29 15.42; H154 3.51 8.02 14.36; H155 3.89 9.30 15.52; H156 4.22 7.63 15.88; C157 0.25 10.96 16.96; O158 1.02 10.05 16.16; H159 -0.61 11.30 16.41; H160 0.88 11.81 17.24; H161 -0.08 10.44 17.86"}}, {"sort": "exchange of its Me with the face's N–H", "equation": "N–H* + Hf(MeCp)₂Me(OMe) → N–Hf(MeCp)₂(OMe)* + CH₄"}, {"sort": "an attack at the O that anchors the inhibitor, with a ligand going to the face's Si", "equation": "[C₂H₃O₂]* + Hf(MeCp)₂Me(OMe) → Me* + [C₂H₃O₂]Hf(MeCp)₂(OMe)"}], "rates": {"celsius": [150, 250, 350], "gas_pressure_Pa": 10, "log10_collisions_with_a_site_per_second": [4.1, 4.1, 4.0], "the_whole_molecule": {"vibrations": "estimated", "entropy_of_adsorption_J_per_mol_K_at_250_C_and_1_bar": -209, "desorption": {"log10_prefactor_per_second_at_250_C": 18.8, "arrhenius_activation_energy_eV_at_250_C": {"r²SCAN+rVV10": 0.74, "rev-vdW-DF2": 0.63, "optB88-vdW": 1.0, "HSE06-D3(BJ)": 0.76, "ωB97M-V": 0.87}, "log10_rate_constant_per_second": {"r²SCAN+rVV10": [9.9, 11.6, 12.7], "rev-vdW-DF2": [11.2, 12.7, "at once"], "optB88-vdW": [6.8, 9.1, 10.7], "HSE06-D3(BJ)": [9.7, 11.5, 12.6], "ωB97M-V": [8.3, 10.4, 11.7], "spread": [4.4, 3.6, null]}}, "log10_share_of_sites_taken_if_it_did_not_react": {"r²SCAN+rVV10": [-5.8, -7.5, -8.7], "rev-vdW-DF2": [-7.1, -8.6, -9.6], "optB88-vdW": [-2.7, -5.1, -6.6], "HSE06-D3(BJ)": [-5.6, -7.4, -8.6], "ωB97M-V": [-4.2, -6.3, -7.7], "spread": [4.4, 3.5, 3.0]}}, "reactions": [{"equation": "N–H* + Hf(MeCp)₂Me(OMe) → N–Hf(MeCp)₂Me* + MeOH", "vibrations": "estimated", "over_its_transition_state_from_the_bound_molecule": {"log10_prefactor_per_second_at_250_C": 10.3, "arrhenius_activation_energy_eV_at_250_C": {"r²SCAN+rVV10": 2.3, "rev-vdW-DF2": 2.44, "optB88-vdW": 2.36, "HSE06-D3(BJ)": 2.43, "ωB97M-V": 2.28}, "log10_rate_constant_per_second": {"r²SCAN+rVV10": [-17.0, -11.8, -8.2], "rev-vdW-DF2": [-18.8, -13.2, -9.4], "optB88-vdW": [-17.8, -12.4, -8.8], "HSE06-D3(BJ)": [-18.6, -13.1, -9.3], "ωB97M-V": [-16.8, -11.7, -8.1], "spread": [2.0, 1.5, 1.3]}}, "log10_reverse_rate_constant_per_second": {"r²SCAN+rVV10": [9.3, 10.0, 10.5], "rev-vdW-DF2": [9.6, 10.2, 10.7], "optB88-vdW": [9.1, 9.8, 10.3], "HSE06-D3(BJ)": [9.6, 10.2, 10.7], "ωB97M-V": [8.6, 9.4, 10.0], "spread": [1.0, 0.8, 0.7]}, "desorption_of_its_by_product": {"log10_prefactor_per_second_at_250_C": 17.4, "arrhenius_activation_energy_eV_at_250_C": {"r²SCAN+rVV10": 0.74, "rev-vdW-DF2": 0.6, "optB88-vdW": 0.73, "HSE06-D3(BJ)": 0.53, "ωB97M-V": 0.76}, "log10_rate_constant_per_second": {"r²SCAN+rVV10": [8.5, 10.2, 11.4], "rev-vdW-DF2": [10.2, 11.6, 12.5], "optB88-vdW": [8.7, 10.4, 11.5], "HSE06-D3(BJ)": [11.0, 12.3, 13.1], "ωB97M-V": [8.3, 10.1, 11.2], "spread": [2.7, 2.2, 1.9]}}, "log10_chance_that_a_colliding_molecule_reacts_before_it_leaves": {"r²SCAN+rVV10": [-27.8, -23.6, -21.0], "rev-vdW-DF2": [-30.1, -25.9, -23.1], "optB88-vdW": [-25.1, -21.6, -19.4], "HSE06-D3(BJ)": [-28.3, -24.6, -21.9], "ωB97M-V": [-25.7, -22.1, -19.8], "spread": [5.0, 4.3, 3.7]}, "log10_rate_per_site_per_second_if_it_were_the_only_reaction": {"r²SCAN+rVV10": [-23.7, -19.5, -17.0], "rev-vdW-DF2": [-26.0, -21.9, -19.1], "optB88-vdW": [-21.0, -17.6, -15.4], "HSE06-D3(BJ)": [-24.2, -20.5, -17.9], "ωB97M-V": [-21.6, -18.0, -15.8], "spread": [5.0, 4.3, 3.7]}}, {"equation": "N–H* + Hf(MeCp)₂Me(OMe) → N–Hf(MeCp)₂(OMe)* + CH₄"}, {"equation": "[C₂H₃O₂]* + Hf(MeCp)₂Me(OMe) → Me* + [C₂H₃O₂]Hf(MeCp)₂(OMe), where the inhibitor's group is in square brackets", "vibrations": "estimated", "over_its_transition_state_from_the_bound_molecule": {"log10_prefactor_per_second_at_250_C": 9.9, "log10_rate_constant_per_second": {"r²SCAN+rVV10": [-24.2, -17.7, -13.3], "rev-vdW-DF2": [-25.1, -18.4, -13.9], "optB88-vdW": [-25.3, -18.5, -14.0], "HSE06-D3(BJ)": [-24.1, -17.6, -13.2], "ωB97M-V": [-22.8, -16.5, -12.3], "spread": [2.5, 2.0, 1.7]}}, "log10_rate_per_site_per_second_if_it_were_the_only_reaction": {"r²SCAN+rVV10": [-30.0, -25.3, -22.0], "rev-vdW-DF2": [-32.2, -27.0, -23.5], "optB88-vdW": [-28.0, -23.6, -20.6], "HSE06-D3(BJ)": [-29.7, -25.0, -21.8], "ωB97M-V": [-27.0, -22.8, -19.9], "spread": [5.2, 4.2, 3.6]}}]}}, "on_the_layer_with_one_molecule_missing": {"the_layer_alone": {"room_above_the_roomiest_site_Å": 3.6, "gap_eV": {"r²SCAN+rVV10": 4.02, "HSE06-D3(BJ)": 4.93}, "band_edges_from_the_vacuum_eV": {"r²SCAN+rVV10": {"highest_filled": -5.16, "lowest_empty": -1.15}, "HSE06-D3(BJ)": {"highest_filled": -5.79, "lowest_empty": -0.87}}, "dipole_e_Å": 0.08}, "binding": {"value": {"quantity": "adsorption energy of the whole precursor, which is negative where it binds", "eV": {"r²SCAN+rVV10": -1.07, "HSE06-D3(BJ)": -1.11, "optB88-vdW": -1.34, "rev-vdW-DF2": -0.95, "ωB97M-V": -1.22}, "agreement": "The slab's 5 methods with dispersion agree on the sign, and span 0.39 eV, or 36% of r²SCAN+rVV10's value."}, "held_by": "no bond or hydrogen bond, going by distances", "shortest_distances_Å": {"its H to an inhibitor's O": 2.39}, "height_of_its_Hf_above_the_undisturbed_layer's_highest_heavy_atom_Å": 1.6, "bader_charge_of_the_bound_molecule_e": 0.02}, "reactions": [{"sort": "exchange of its OMe with the face's N–H", "equation": "N–H* + Hf(MeCp)₂Me(OMe) → N–Hf(MeCp)₂Me* + MeOH", "outcome": "DFT converged a saddle. On the way in between the inhibitors, the potential found no hump that lay above both its own top of the reaction and a level 1.1 eV under the gas.", "doubts": ["Some of these results are doubtful; see the notes after them."], "values": [{"quantity": "energy of the saddle, from the layer and the gas apart", "eV": {"r²SCAN+rVV10": 1.39, "HSE06-D3(BJ)": 1.38, "optB88-vdW": 1.13, "rev-vdW-DF2": 1.58, "ωB97M-V": 1.3}, "agreement": "The slab's 5 methods with dispersion agree on the sign, and span 0.45 eV, or 32% of r²SCAN+rVV10's value."}, {"quantity": "barrier, from the bound precursor to the saddle", "eV": {"r²SCAN+rVV10": 2.46, "HSE06-D3(BJ)": 2.49, "optB88-vdW": 2.47, "rev-vdW-DF2": 2.53, "ωB97M-V": 2.51}, "agreement": "The slab's 5 methods with dispersion span 0.07 eV, or 3% of r²SCAN+rVV10's value."}, {"quantity": "that top less the same reaction's on the clean face, each from its own reactants apart, in its own cell and at its own best site, which needn't be the same one", "eV": {"r²SCAN+rVV10": 1.48, "HSE06-D3(BJ)": 1.62, "optB88-vdW": 1.37, "rev-vdW-DF2": 1.5, "ωB97M-V": 1.47}, "agreement": "The slab's 5 methods with dispersion agree on the sign, and span 0.25 eV, or 17% of r²SCAN+rVV10's value."}, {"quantity": "reaction energy with all the products on the surface, from the layer and the gas apart", "eV": {"r²SCAN+rVV10": 1.06, "HSE06-D3(BJ)": 1.02, "optB88-vdW": 0.82, "rev-vdW-DF2": 1.3, "ωB97M-V": 0.83}, "agreement": "The slab's 5 methods with dispersion agree on the sign, and span 0.48 eV, or 45% of r²SCAN+rVV10's value."}, {"quantity": "reaction energy with its last product in the gas, from the layer and the gas apart", "eV": {"r²SCAN+rVV10": 1.23, "HSE06-D3(BJ)": 1.12, "optB88-vdW": 1.04, "rev-vdW-DF2": 1.39, "ωB97M-V": 0.95}, "agreement": "The slab's 5 methods with dispersion agree on the sign, and span 0.44 eV, or 36% of r²SCAN+rVV10's value."}], "states": [{"state": "the reaction's top", "energy_eV": 1.39, "lengths_Å": {"H90–O154": 1.1, "Hf122–N72": 2.44, "N72–H90": 1.47, "Hf122–O154": 2.11}, "height_of_its_Hf_above_the_undisturbed_layer's_highest_heavy_atom_Å": -0.3, "bonded_neighbours_Å": {"N72": "Si69 1.76, Si59 1.77, Hf122 2.44", "H90": "O154 1.10, Hf122 2.31", "Hf122": "O154 2.11, C149 2.21, C136 2.36, C127 2.45, C128 2.47, C126 2.48, C123 2.51, C124 2.55, H90 2.31, N72 2.44", "O154": "H90 1.10, C153 1.43, Hf122 2.11"}, "bader_charges_e": {"N72": -2.18, "H90": 0.6, "Hf122": 2.33, "O154": -1.25}, "gap_eV": {"r²SCAN+rVV10": 2.78, "HSE06-D3(BJ)": 3.53}, "dipole_e_Å": -0.41}, {"state": "the products on the surface", "energy_eV": 1.06, "lengths_Å": {"H90–O154": 0.97, "Hf122–N72": 2.17, "N72–H90": 2.49, "Hf122–O154": 2.27}, "height_of_its_Hf_above_the_undisturbed_layer's_highest_heavy_atom_Å": -0.6, "bonded_neighbours_Å": {"N72": "Si69 1.74, Si59 1.76, Hf122 2.17", "H90": "O154 0.97", "Hf122": "N72 2.17, C149 2.22, C127 2.42, C136 2.45, C126 2.47, C128 2.48, C123 2.58, C124 2.59, O154 2.27", "O154": "H90 0.97, C153 1.45, Hf122 2.27"}, "bader_charges_e": {"N72": -2.2, "H90": 0.62, "Hf122": 2.34, "O154": -1.21}, "gap_eV": {"r²SCAN+rVV10": 2.51, "HSE06-D3(BJ)": 3.33}, "dipole_e_Å": -0.49}, {"state": "the surface without what leaves", "energy_eV": 1.23, "lengths_Å": {"Hf122–N72": 2.13}, "height_of_its_Hf_above_the_undisturbed_layer's_highest_heavy_atom_Å": -0.7, "bonded_neighbours_Å": {"N72": "Si69 1.76, Si59 1.76, Hf122 2.13", "Hf122": "N72 2.13, 11 C at 2.26 to 2.78"}, "bader_charges_e": {"N72": -2.19, "Hf122": 2.26}, "gap_eV": {"r²SCAN+rVV10": 3.35, "HSE06-D3(BJ)": 4.16}, "dipole_e_Å": 0.15}], "notes_on_the_results": {"doubts": ["Its product is a lower form that another search met, perhaps at another place, and no path to that form was searched."]}}, {"sort": "exchange of its Me with the face's N–H", "equation": "N–H* + Hf(MeCp)₂Me(OMe) → N–Hf(MeCp)₂(OMe)* + CH₄"}, {"sort": "an attack at the O that anchors the inhibitor, with a ligand going to the face's Si", "equation": "[C₂H₃O₂]* + Hf(MeCp)₂Me(OMe) → Me* + [C₂H₃O₂]Hf(MeCp)₂(OMe)", "outcome": "DFT converged a saddle. On the way in between the inhibitors, the potential found no hump that lay above both its own top of the reaction and a level 1.1 eV under the gas.", "doubts": ["Some of these results are doubtful; see the notes after them."], "values": [{"quantity": "energy of the saddle, from the layer and the gas apart", "eV": {"r²SCAN+rVV10": 1.18, "HSE06-D3(BJ)": 1.26, "optB88-vdW": 0.97, "rev-vdW-DF2": 1.31, "ωB97M-V": 1.1}, "agreement": "The slab's 5 methods with dispersion agree on the sign, and span 0.34 eV, or 29% of r²SCAN+rVV10's value."}, {"quantity": "barrier, from the bound precursor to the saddle", "eV": {"r²SCAN+rVV10": 2.25, "HSE06-D3(BJ)": 2.37, "optB88-vdW": 2.31, "rev-vdW-DF2": 2.26, "ωB97M-V": 2.32}, "agreement": "The slab's 5 methods with dispersion span 0.12 eV, or 5% of r²SCAN+rVV10's value."}, {"quantity": "reaction energy with all the products on the surface, from the layer and the gas apart", "eV": {"r²SCAN+rVV10": -1.49, "HSE06-D3(BJ)": -1.5, "optB88-vdW": -1.72, "rev-vdW-DF2": -1.42, "ωB97M-V": -1.54}, "agreement": "The slab's 5 methods with dispersion agree on the sign, and span 0.30 eV, or 20% of r²SCAN+rVV10's value."}, {"quantity": "reaction energy with its last product in the gas, from the layer and the gas apart", "eV": {"r²SCAN+rVV10": -0.67, "HSE06-D3(BJ)": -0.59, "optB88-vdW": -0.66, "rev-vdW-DF2": -0.69, "ωB97M-V": -0.59}, "agreement": "The slab's 5 methods with dispersion agree on the sign, and span 0.10 eV, or 15% of r²SCAN+rVV10's value."}], "states": [{"state": "the reaction's top", "energy_eV": 1.18, "lengths_Å": {"Hf122–O110": 4.08, "C149–Si71": 2.36, "Hf122–C149": 2.51, "O110–Si71": 1.77}, "height_of_its_Hf_above_the_undisturbed_layer's_highest_heavy_atom_Å": 0.9, "bonded_neighbours_Å": {"Si71": "O110 1.77, N70 1.79, N66 1.80, N58 1.91, C149 2.36", "O110": "C109 1.30, Si71 1.77", "Hf122": "O154 1.99, O111 2.31, 11 C at 2.51 to 2.62", "C149": "H150 1.07, H152 1.08, H151 1.08, Si71 2.36, Hf122 2.51"}, "bader_charges_e": {"Si71": 3.07, "O110": -1.41, "Hf122": 2.35, "C149": -0.59}, "gap_eV": {"r²SCAN+rVV10": 3.48, "HSE06-D3(BJ)": 4.36}, "dipole_e_Å": 0.19}, {"state": "the products on the surface", "energy_eV": -1.49, "lengths_Å": {"Hf122–O110": 2.25, "C149–Si71": 1.84, "Hf122–C149": 4.78, "O110–Si71": 6.63}, "height_of_its_Hf_above_the_undisturbed_layer's_highest_heavy_atom_Å": 2.3, "bonded_neighbours_Å": {"Si71": "N66 1.76, N70 1.80, N58 1.82, C149 1.84", "O110": "C109 1.27, Hf122 2.25", "Hf122": "O154 1.97, O110 2.25, O111 2.28, 11 C at 2.49 to 2.65", "C149": "H152 1.09, H151 1.09, H150 1.09, Si71 1.84"}, "bader_charges_e": {"Si71": 3.1, "O110": -1.26, "Hf122": 2.39, "C149": -0.77}, "gap_eV": {"r²SCAN+rVV10": 3.99, "HSE06-D3(BJ)": 4.92}, "dipole_e_Å": 0.0}, {"state": "the surface without what leaves", "energy_eV": -0.67, "lengths_Å": {"C149–Si71": 1.86}, "bonded_neighbours_Å": {"Si71": "N66 1.76, N70 1.79, N58 1.82, C149 1.86", "C149": "H152 1.09, H151 1.09, H150 1.09, Si71 1.86"}, "bader_charges_e": {"Si71": 3.1, "C149": -0.75}, "gap_eV": {"r²SCAN+rVV10": 3.99, "HSE06-D3(BJ)": 4.86}, "dipole_e_Å": 0.17}], "notes_on_the_results": {"doubts": ["Its saddle wasn't followed down to the reactants and the products."]}}], "rates": {"celsius": [150, 250, 350], "gas_pressure_Pa": 10, "log10_collisions_with_a_site_per_second": [4.1, 4.1, 4.0], "the_whole_molecule": {"vibrations": "estimated", "entropy_of_adsorption_J_per_mol_K_at_250_C_and_1_bar": -209, "desorption": {"log10_prefactor_per_second_at_250_C": 18.8, "arrhenius_activation_energy_eV_at_250_C": {"r²SCAN+rVV10": 0.96, "rev-vdW-DF2": 0.84, "optB88-vdW": 1.22, "HSE06-D3(BJ)": 1.0, "ωB97M-V": 1.1}, "log10_rate_constant_per_second": {"r²SCAN+rVV10": [7.3, 9.6, 11.0], "rev-vdW-DF2": [8.8, 10.7, 12.0], "optB88-vdW": [4.1, 7.0, 8.8], "HSE06-D3(BJ)": [6.9, 9.2, 10.7], "ωB97M-V": [5.6, 8.1, 9.8], "spread": [4.7, 3.7, 3.2]}}, "log10_share_of_sites_taken_if_it_did_not_react": {"r²SCAN+rVV10": [-3.2, -5.5, -7.0], "rev-vdW-DF2": [-4.6, -6.6, -7.9], "optB88-vdW": [-0.3, -2.9, -4.8], "HSE06-D3(BJ)": [-2.7, -5.1, -6.7], "ωB97M-V": [-1.5, -4.0, -5.8], "spread": [4.3, 3.7, 3.1]}}, "reactions": [{"equation": "N–H* + Hf(MeCp)₂Me(OMe) → N–Hf(MeCp)₂Me* + MeOH", "vibrations": "estimated", "over_its_transition_state_from_the_bound_molecule": {"log10_prefactor_per_second_at_250_C": 11.9, "log10_rate_constant_per_second": {"r²SCAN+rVV10": [-16.6, -11.2, -7.4], "rev-vdW-DF2": [-17.4, -11.8, -8.0], "optB88-vdW": [-16.7, -11.2, -7.5], "HSE06-D3(BJ)": [-16.9, -11.4, -7.6], "ωB97M-V": [-17.2, -11.6, -7.9], "spread": [0.8, 0.6, 0.6]}}, "log10_rate_per_site_per_second_if_it_were_the_only_reaction": {"r²SCAN+rVV10": [-19.8, -16.6, -14.4], "rev-vdW-DF2": [-22.0, -18.4, -15.9], "optB88-vdW": [-17.0, -14.1, -12.3], "HSE06-D3(BJ)": [-19.6, -16.5, -14.3], "ωB97M-V": [-18.7, -15.7, -13.6], "spread": [5.0, 4.3, 3.6]}}, {"equation": "N–H* + Hf(MeCp)₂Me(OMe) → N–Hf(MeCp)₂(OMe)* + CH₄"}, {"equation": "[C₂H₃O₂]* + Hf(MeCp)₂Me(OMe) → Me* + [C₂H₃O₂]Hf(MeCp)₂(OMe), where the inhibitor's group is in square brackets", "vibrations": "estimated", "over_its_transition_state_from_the_bound_molecule": {"log10_prefactor_per_second_at_250_C": 10.3, "log10_rate_constant_per_second": {"r²SCAN+rVV10": [-16.7, -11.5, -8.0], "rev-vdW-DF2": [-16.7, -11.6, -8.0], "optB88-vdW": [-17.4, -12.1, -8.5], "HSE06-D3(BJ)": [-18.0, -12.6, -8.9], "ωB97M-V": [-17.5, -12.2, -8.6], "spread": [1.3, 1.1, 0.9]}}, "log10_rate_per_site_per_second_if_it_were_the_only_reaction": {"r²SCAN+rVV10": [-19.9, -17.0, -15.0], "rev-vdW-DF2": [-21.4, -18.2, -16.0], "optB88-vdW": [-17.7, -15.0, -13.3], "HSE06-D3(BJ)": [-20.8, -17.7, -15.6], "ωB97M-V": [-19.0, -16.2, -14.3], "spread": [3.7, 3.2, 2.7]}}]}}, "run_times": ["annealing of the layer with the learned potential PET-MAD and D3(BJ), 2 runs (121 to 125 atoms): 413 to 1,062 s each on 16 vCPUs (AMD EPYC).", "search for the precursor's poses on the layer with the learned potential PET-MAD and D3(BJ), 2 runs (157 to 161 atoms): 1,057 to 1,198 s each on 16 vCPUs (Intel Xeon).", "search for the precursor's reaction in the layer with the learned potential PET-MAD and D3(BJ), 6 runs (157 to 161 atoms): 2,573 to 4,373 s each on 16 vCPUs (AMD EPYC, Intel Xeon).", "r²SCAN+rVV10 relaxation of a molecule in the DFT code, with the learned potential PET-MAD choosing the steps, 3 runs (36 to 39 atoms): 74 to 220 s each on 16 vCPUs (AMD EPYC, Intel Xeon).", "r²SCAN+rVV10 single point of a molecule in the DFT code, with a search for lower electronic states, 3 runs (36 to 39 atoms): 54 to 63 s each on 16 vCPUs (AMD EPYC).", "r²SCAN+rVV10 relaxation, with the learned potential PET-MAD choosing the steps, 30 runs (118 to 161 atoms): 20 to 455 s each on 16 vCPUs (AMD EPYC, Intel Xeon).", "anneals by molecular dynamics, and relaxations with a learned potential, and not DFT, 8 runs (157 to 161 atoms): 59 to 222 s each on one shared H100.", "r²SCAN+rVV10 single point, with a search for lower electronic states, 23 runs (118 to 161 atoms): 54 to 493 s each on 16 vCPUs (AMD EPYC, Intel Xeon).", "r²SCAN+rVV10 search for a saddle in the DFT code, with the learned potential PET-MAD choosing the steps, 10 runs (157 to 161 atoms): 72 to 332 s each on 16 vCPUs (AMD EPYC, Intel Xeon).", "r²SCAN+rVV10 relaxation of a molecule in the DFT code, with the learned potential PET-MAD choosing the steps, 2 runs (5 to 6 atoms): 16 to 27 s each on 8 vCPUs (AMD EPYC).", "r²SCAN+rVV10 single point of a molecule in the DFT code, with a search for lower electronic states, 2 runs (5 to 6 atoms): 23 to 31 s each on 8 vCPUs (AMD EPYC).", "rev-vdW-DF2 single point, with a search for lower electronic states, 3 runs (121 to 151 atoms): 43 to 51 s each on 16 vCPUs (AMD EPYC).", "optB88-vdW single point, with a search for lower electronic states, 3 runs (121 to 151 atoms): 48 to 231 s each on 16 vCPUs (AMD EPYC, Intel Xeon).", "HSE06-D3(BJ) single point, with a search for lower electronic states (125 atoms): 18 s on one H200.", "ωB97M-V single point, with a search for lower electronic states, 2 runs (121 to 125 atoms): 25 to 34 s each on one H200.", "rev-vdW-DF2 single point of a molecule in the DFT code, with a search for lower electronic states, 3 runs (36 to 39 atoms): 27 to 82 s each on 16 vCPUs (AMD EPYC, Intel Xeon).", "optB88-vdW single point of a molecule in the DFT code, with a search for lower electronic states, 3 runs (36 to 39 atoms): 36 to 40 s each on 16 vCPUs (AMD EPYC, Intel Xeon).", "HSE06-D3(BJ) single point of a molecule in the DFT code, with a search for lower electronic states (36 atoms): 16 s on one H200.", "ωB97M-V single point of a molecule in the DFT code, with a search for lower electronic states (36 atoms): 22 s on one H200.", "rev-vdW-DF2 single point of a molecule in the DFT code, with a search for lower electronic states, 2 runs (5 to 6 atoms): 13 to 16 s each on 8 vCPUs (AMD EPYC).", "optB88-vdW single point of a molecule in the DFT code, with a search for lower electronic states, 2 runs (5 to 6 atoms): 13 to 17 s each on 8 vCPUs (AMD EPYC).", "HSE06-D3(BJ) single point of a molecule in the DFT code, with a search for lower electronic states, 2 runs (5 to 6 atoms): 14 s each on 8 vCPUs (AMD EPYC).", "ωB97M-V single point of a molecule in the DFT code, with a search for lower electronic states, 2 runs (5 to 6 atoms): 40 to 60 s each on 8 vCPUs (AMD EPYC).", "HSE06-D3(BJ) single point of a molecule in the DFT code, with a search for lower electronic states, 2 runs (39 atoms): 72 to 138 s each on 16 vCPUs (AMD EPYC, Intel Xeon).", "ωB97M-V single point of a molecule in the DFT code, with a search for lower electronic states, 2 runs (39 atoms): 424 to 429 s each on 16 vCPUs (Intel Xeon).", "rev-vdW-DF2 single points on 10 structures in the DFT code, with a search for lower electronic states, 2 runs (157 to 161 atoms): 416 to 417 s each on 16 vCPUs (AMD EPYC).", "optB88-vdW single points on 10 structures in the DFT code, with a search for lower electronic states, 2 runs (157 to 161 atoms): 359 to 456 s each on 16 vCPUs (AMD EPYC).", "HSE06-D3(BJ) single points on 10 structures in the DFT code, with a search for lower electronic states, 2 runs (157 to 161 atoms): 1,577 to 2,354 s each on 16 vCPUs (AMD EPYC, Intel Xeon).", "ωB97M-V single points on 10 structures in the DFT code, with a search for lower electronic states, 2 runs (157 to 161 atoms): 7,484 to 14,502 s each on 16 vCPUs (AMD EPYC, Intel Xeon).", "HSE06-D3(BJ) single point, with a search for lower electronic states (121 atoms): 15 s on one H100.", "HSE06-D3(BJ) single point, with a search for lower electronic states (151 atoms): 149 s on 16 vCPUs (AMD EPYC).", "ωB97M-V single point, with a search for lower electronic states (151 atoms): 860 s on 16 vCPUs (AMD EPYC)."]}